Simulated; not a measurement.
{"formula": "Nd2CuO4", "space_group": "Cmce", "property": "infrared spectrum", "method": {"name": "r²SCAN, from the harmonic vibrations at Γ and the Born charges, with those charges from Berry phases, and with the electronic permittivity in HSE06", "program": "our DFT code", "known_error": "In our tests of r²SCAN on 200 measured infrared and Raman lines of 41 crystals, half of the frequencies were within 1.6% and nine in ten within 7%, soft ones worst, but no intensity was compared with a measurement; none of those tests used our PAW files with 4f in the core or was on a magnet."}, "notes": ["In our tests HSE06's electronic permittivity was 5% below the measured one in MnO, and 7 to 25% below PBEsol+U's in four oxides.", "By symmetry, the optical modes are 5Ag + 4B1g + 3B2g + 6B3g, seen in Raman spectra alone; 7B1u + 6B2u + 4B3u, seen in infrared spectra alone; and 4Au, seen in neither.", "Only a few kinds of bond are examined in naming a mode's motion, so it may also stretch others.", "The lines are at their harmonic, transverse frequencies. Stability away from Γ wasn't calculated. Intensities are areas, averaged over directions and for a mole of the formula as it's written. A relative one has the largest as 100, and is null where symmetry forbids the line. Brackets give the direction of the field that is absorbed. Only the main shares of the kinetic energy are given.", "The remaining notes are on the crystal's structure and ground state.", "A real form can lie above another if it is made at high pressure or temperature. DFT can also misrank two forms, as r²SCAN puts rutile above anatase, and hcp Co above bcc.", "Nd is calculated as trivalent, with its 4f electrons held in the core, so their moment and levels are left out. Its PAW file is pslibrary's, regenerated with an added f projector that was set by agreement with VASP.", "r²SCAN can choose the wrong magnetic order, or give one to a crystal that really has none."], "caution": "Some of these results are doubtful; see the notes after them.", "values": {"infrared_active_lines": 17, "strongest_line_cm-1": 244, "its_intensity_km_per_mol": 1609, "total_intensity_km_per_mol": 5428, "highest_polar_longitudinal_frequency_cm-1": 736, "lines": [{"frequency_cm-1": 23, "symmetry": "B3u (∥ a)", "relative_intensity": 46, "raman_active": false, "kinetic_energy": "O 92%"}, {"frequency_cm-1": 57, "symmetry": "B1g", "relative_intensity": null, "raman_active": true, "kinetic_energy": "Nd 78%, O 22%"}, {"frequency_cm-1": 85, "symmetry": "Au", "relative_intensity": null, "raman_active": false, "kinetic_energy": "Nd 67%, O 32%"}, {"frequency_cm-1": 98, "symmetry": "B2g", "relative_intensity": null, "raman_active": true, "kinetic_energy": "Nd 85%"}, {"frequency_cm-1": 111, "symmetry": "B1u (∥ c)", "relative_intensity": 0, "raman_active": false, "kinetic_energy": "Nd 90%"}, {"frequency_cm-1": 112, "symmetry": "B3g", "relative_intensity": null, "raman_active": true, "kinetic_energy": "Nd 99%"}, {"frequency_cm-1": 136, "symmetry": "Ag", "relative_intensity": null, "raman_active": true, "kinetic_energy": "Nd 95%"}, {"frequency_cm-1": 145, "symmetry": "B2u (∥ b)", "relative_intensity": 0, "raman_active": false, "kinetic_energy": "Cu 70%, Nd 29%"}, {"frequency_cm-1": 150, "symmetry": "B3g", "relative_intensity": null, "raman_active": true, "kinetic_energy": "Nd 96%"}, {"frequency_cm-1": 153, "symmetry": "B1g", "relative_intensity": null, "raman_active": true, "kinetic_energy": "O 84%, Nd 16%"}, {"frequency_cm-1": 155, "symmetry": "B1u (∥ c)", "relative_intensity": 5, "raman_active": false, "kinetic_energy": "Cu 85%"}, {"frequency_cm-1": 163, "symmetry": "B2u (∥ b)", "relative_intensity": 2, "raman_active": false, "kinetic_energy": "Nd 82%"}, {"frequency_cm-1": 164, "symmetry": "B1u (∥ c)", "relative_intensity": 3, "raman_active": false, "kinetic_energy": "Cu 65%, Nd 23%"}, {"frequency_cm-1": 164, "symmetry": "Au", "relative_intensity": null, "raman_active": false, "kinetic_energy": "O 74%, Nd 22%"}, {"frequency_cm-1": 171, "symmetry": "B3u (∥ a)", "relative_intensity": 4, "raman_active": false, "kinetic_energy": "Cu 60%, Nd 21%, O 19%"}, {"frequency_cm-1": 193, "symmetry": "Ag", "relative_intensity": null, "raman_active": true, "kinetic_energy": "Nd 53%, O 47%"}, {"frequency_cm-1": 214, "symmetry": "B2g", "relative_intensity": null, "raman_active": true, "kinetic_energy": "O 92%"}, {"frequency_cm-1": 217, "symmetry": "B1g", "relative_intensity": null, "raman_active": true, "kinetic_energy": "O 93%"}, {"frequency_cm-1": 244, "symmetry": "B2u (∥ b)", "relative_intensity": 100, "raman_active": false, "kinetic_energy": "O 76%"}, {"frequency_cm-1": 257, "symmetry": "Au", "relative_intensity": null, "raman_active": false, "kinetic_energy": "O 90%"}, {"frequency_cm-1": 258, "symmetry": "Ag", "relative_intensity": null, "raman_active": true, "kinetic_energy": "O 58%, Nd 42%"}, {"frequency_cm-1": 262, "symmetry": "B1u (∥ c)", "relative_intensity": 55, "raman_active": false, "kinetic_energy": "O 90%"}, {"frequency_cm-1": 293, "symmetry": "Ag", "relative_intensity": null, "raman_active": true, "kinetic_energy": "O 90%"}, {"frequency_cm-1": 321, "symmetry": "B3g", "relative_intensity": null, "raman_active": true, "kinetic_energy": "O 96%"}, {"frequency_cm-1": 327, "symmetry": "B2g", "relative_intensity": null, "raman_active": true, "kinetic_energy": "O 93%"}, {"frequency_cm-1": 333, "symmetry": "Au", "relative_intensity": null, "raman_active": false, "kinetic_energy": "Cu 94%"}, {"frequency_cm-1": 336, "symmetry": "B2u (∥ b)", "relative_intensity": 9, "raman_active": false, "kinetic_energy": "Cu 82%, O 16%"}, {"frequency_cm-1": 339, "symmetry": "B3u (∥ a)", "relative_intensity": 21, "raman_active": false, "kinetic_energy": "O 90%"}, {"frequency_cm-1": 373, "symmetry": "B2u (∥ b)", "relative_intensity": 0, "raman_active": false, "kinetic_energy": "O 90%"}, {"frequency_cm-1": 393, "symmetry": "B1u (∥ c)", "relative_intensity": 24, "raman_active": false, "kinetic_energy": "O 86%"}, {"frequency_cm-1": 410, "symmetry": "B3g", "relative_intensity": null, "raman_active": true, "kinetic_energy": "O 99%"}, {"frequency_cm-1": 422, "symmetry": "B1u (∥ c)", "relative_intensity": 6, "raman_active": false, "kinetic_energy": "O 97%"}, {"frequency_cm-1": 457, "symmetry": "Ag", "relative_intensity": null, "raman_active": true, "kinetic_energy": "O 100%"}, {"frequency_cm-1": 503, "symmetry": "B1g", "relative_intensity": null, "raman_active": true, "kinetic_energy": "O 100%", "motion": "stretches Cu–O"}, {"frequency_cm-1": 508, "symmetry": "B2u (∥ b)", "relative_intensity": 18, "raman_active": false, "kinetic_energy": "O 98%"}, {"frequency_cm-1": 509, "symmetry": "B3g", "relative_intensity": null, "raman_active": true, "kinetic_energy": "O 100%"}, {"frequency_cm-1": 669, "symmetry": "B3u (∥ a)", "relative_intensity": 21, "raman_active": false, "kinetic_energy": "O 85%", "motion": "stretches Cu–O"}, {"frequency_cm-1": 670, "symmetry": "B3g", "relative_intensity": null, "raman_active": true, "kinetic_energy": "O 100%", "motion": "stretches Cu–O"}, {"frequency_cm-1": 689, "symmetry": "B1u (∥ c)", "relative_intensity": 22, "raman_active": false, "kinetic_energy": "O 88%", "motion": "stretches Cu–O"}]}, "structure": {"cell": {"a": 5.225, "b": 12.812, "c": 5.473}, "sites": [["Nd", "8f", 0, 0.1385, 0.4849], ["Cu", "4a", 0, 0, 0], ["O", "8e", 0.25, 0.4856, 0.25], ["O", "8f", 0, 0.1854, 0.0636]], "relaxed_in": "r²SCAN", "starting_structure": "a calculated one from the Materials Project"}, "ground_state": {"method": "r²SCAN", "program": "our DFT code", "energy_above_hull_meV_per_atom": 48, "magnetic_order_without_4f_moments": "antiferromagnetic"}, "notes_on_the_results": {"notes": ["The Born charges, as means over directions and each element's atoms, are 4.02 for Nd, 1.85 for Cu and −2.47 for O. A line's dipole needn't follow from the mean Born charges, since their principal values run from 1.46 to 2.29 for Cu and from −3.31 to −2.02 for O.", "The polar mode at 23 cm⁻¹ is so soft that a small error in the forces would move it far.", "The lowest vibration at Γ, at 23 cm⁻¹, is too near zero to tell whether the crystal would distort.", "The remaining notes are on the crystal's structure and ground state.", "The crystal lies 48 meV per atom above another structure of this formula, a measured one (COD 2101454) in space group I4/mmm.", "Without a U, the gap in r²SCAN of a compound with moments on an open d shell can be several times too narrow."]}, "run_times": {"this_property": ["Our DFT code, r²SCAN finite-difference Γ-point phonons with their ground state, 2 runs (14 atoms, spin-polarised): 14 min (480 k-points) and 16 min (120 k-points) on 16 vCPUs.", "Our DFT code, r²SCAN single point with Berry-phase polarisation, 14 runs (14 atoms, 7×7×7 k-mesh, spin-polarised): 18 s to 2.1 min each on 16 vCPUs, summing to 16 min.", "Our DFT code, HSE06 single point (14 atoms, 48 k-points, spin-polarised): 3.9 min on 16 vCPUs (Intel Xeon).", "Our DFT code, HSE06 DFPT permittivity and Born charges with their ground state (14 atoms, 48 k-points, spin-polarised): 18 min on 32 vCPUs (Intel Xeon).", "Together these used 23 vCPU-hours."]}}